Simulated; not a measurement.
{"formula": "SbICl8", "space_group": "P4_1", "property": "relaxed structure and formation energy", "method": {"name": "r²SCAN+rVV10", "program": "dft", "known_error": "On crystals of molecules or chains in our tests, it missed measured formation enthalpies by 0.07 eV per atom and volumes by 3% on average. Its competing phases and elements may have used any of our builds. Put on one zero, their energies agreed within 0.13 meV per atom in nine of ten, but about one magnetic run in fifty ended in another state."}, "notes": ["The values with spin–orbit coupling rest on a further run, with no atom moved. All the others leave it out.", "The hull is built from a list of measured and predicted phases of these elements, in the same method. Most of those were relaxed by a learned potential and then loosely by DFT, which in a few left the potential's cell as it was.", "A label such as Cl1 counts that element's sites, in the structure's order.", "The formation energy is relative to rhombohedral Sb, solid I₂ and Cl₂ molecules.", "Our list of phases has no other structure of this formula, so none was compared.", "The gap of a halide in r²SCAN+rVV10 is typically 25 to 35% too narrow, by our tests."], "values": {"formation_energy_eV_per_atom": -0.694, "energy_above_hull_meV_per_atom": 0, "cohesive_energy_eV_per_atom": 2.17, "band_gap_eV": 1.91, "gap_is_direct": false, "least_direct_gap_eV": 1.92, "density_g_per_cm3": 3.09, "volume_Å3_per_atom": 28.57, "magnetic_order": "none", "formation_energy_with_spin_orbit_eV_per_atom": -0.692, "band_gap_with_spin_orbit_eV": 1.92, "least_direct_gap_with_spin_orbit_eV": 1.94, "dimensions_of_bonding": 1, "is_polar": true, "nearest_neighbours_Å": {"I–Cl": 2.34, "Sb–Cl": 2.35}, "neighbours": {"Sb": "6 Cl at 2.35 to 2.52 Å [SbCl₆ octahedron, angles 84 to 95°]", "I": "4 Cl (2 at 2.34 to 2.35 and 2 at 2.78 to 2.84 Å, the nearest two 94° apart)", "Cl1, Cl3, Cl5 and Cl7": "1 Sb at 2.35 to 2.36 Å", "Cl2 and Cl4": "1 Sb at 2.49 to 2.52 Å and 1 I at 2.78 to 2.84 Å (Sb–Cl–I 113 to 116°)", "Cl6 and Cl8": "1 I at 2.34 to 2.35 Å"}, "lowest_mixture_of_other_formulas": [{"formula": "SbCl5", "space_group": "P2_1/c", "share_of_atoms": 0.6, "formation_energy_eV_per_atom": -0.907, "structure_is_from": "the Materials Project"}, {"formula": "ICl3", "space_group": "P-1", "share_of_atoms": 0.4, "formation_energy_eV_per_atom": -0.355, "structure_is_from": "the Materials Project"}], "energy_above_that_mixture_meV_per_atom": -7}, "measured": ["Measured at an unlisted temperature: a = 6.980 Å and c = 24.200 Å (Vonk and Wiebenga, Acta Crystallographica 12, 859, 1959; COD 2310996). The relaxed volume is 3.1% smaller. In the measured cell, the relaxed fractional coordinates put every atom within 0.19 Å of its measured place. One Sb atom's 6 nearest Cl in the measured crystal lie at a mean of 2.35 Å, and in the relaxed one the same atoms lie at a mean of 2.40 Å. Either the calculation or the measurement may be at fault, since published coordinates are often much less sure than the cell.", "Measured on ICl2SbCl6 (tetragonal): density 3 g/cm³ (single crystal, X-ray density, single-crystal X-ray diffraction).", "Measured: volume 29.48 Å³/atom (diffraction)."], "structure": {"cell": {"a": 6.93, "c": 23.798}, "sites": [["Sb", "4a", -0.0028, 0.248, 0], ["I", "4a", 0.1402, 0.2382, 0.3792], ["Cl", "4a", 0.0621, 0.1985, 0.81], ["Cl", "4a", 0.0602, 0.1109, 0.208], ["Cl", "4a", 0.0898, 0.4655, 0.5464], ["Cl", "4a", 0.1979, 0.7266, 0.8171], ["Cl", "4a", 0.228, 0.4078, 0.9438], ["Cl", "4a", 0.2113, 0.587, 0.1872], ["Cl", "4a", 0.246, 0.7268, 0.4316], ["Cl", "4a", 0.3015, 0.4216, 0.3111]], "relaxed_in": "r²SCAN+rVV10", "before_relaxation": {"source": "a measured one from the Crystallography Open Database", "space_group": "P4_1", "cell": {"a": 6.98, "c": 24.2}, "sites": [["Sb", "4a", 0.001, 0.239, 0], ["I", "4a", 0.152, 0.246, 0.3775], ["Cl", "4a", 0.057, 0.18, 0.807], ["Cl", "4a", 0.058, 0.11, 0.21], ["Cl", "4a", 0.076, 0.481, 0.546], ["Cl", "4a", 0.182, 0.724, 0.81], ["Cl", "4a", 0.214, 0.4, 0.942], ["Cl", "4a", 0.219, 0.579, 0.184], ["Cl", "4a", 0.244, 0.737, 0.435], ["Cl", "4a", 0.312, 0.43, 0.314]]}}, "notes_on_the_results": {"notes": ["DFT reaches this structure both by itself and after a learned potential has taken the relaxation's first steps. No distortion of lower symmetry was looked for, except any that an order of spins or orbitals brings, so the crystal may be unstable against one.", "Through its 6 Cl, Sb shares corners with 2 I. Through its 4 Cl, I shares corners with 2 Sb.", "The strongest bonds, judged by their lengths, form chains, and the shortest contact between those is Cl–Cl at 3.23 Å.", "No moments survive from a start with parallel spins.", "The band gap is indirect, from M to Γ. The least direct gap lies at Γ."]}, "run_times": {"relaxation_and_ground_state": ["The learned potential PET-MAD, first guess at the structure, which DFT may not use (40 atoms): 18 s on 4 vCPUs (Intel Xeon).", "r²SCAN+rVV10 single point, 2 runs (40 atoms, 16 k-points, spin-polarised): 29 to 30 s each on 16 vCPUs (Intel Xeon).", "r²SCAN+rVV10 single point (40 atoms, 9 k-points): 28 s on 4 vCPUs (Intel Xeon).", "r²SCAN+rVV10 relaxation, 3 runs (40 atoms): from 29 s (9 k-points, 9 steps) to 36 s (16 k-points, 8 steps) on 16 vCPUs (Intel Xeon), summing to 95 s.", "r²SCAN+rVV10 single point with band energies, 2 runs (40 atoms, 16 k-points): 41 s (bands at 14 k-points) and 50 s (bands at 36 k-points) on 16 vCPUs (Intel Xeon).", "r²SCAN+rVV10+SOC single point with band energies (40 atoms, 9 k-points, bands at 11 k-points): 2.0 min on 16 vCPUs (Intel Xeon).", "Together these used 1.7 vCPU-hours."]}}